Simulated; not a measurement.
{"formula": "Ba3CuSb2O9", "space_group": "Cmc2_1", "property": "band gap and magnetic moments under pressure", "method": {"name": "r²SCAN, from cells of slightly less and more volume with the shape and atoms relaxed, at 0 K", "program": "dft", "known_error": "In our tests of r²SCAN on nine mostly stiff crystals without moments, the gap's dE/d ln V was on average 1.0 eV from the measured one and its dE/dP 7 meV per GPa, though a soft crystal's error per GPa can be many times that, and those tests say nothing of a magnet's slopes."}, "notes": ["The slopes leave out spin–orbit coupling, which can change them.", "The remaining notes are on the crystal's structure and ground state.", "r²SCAN can choose the wrong magnetic order, or give one to a crystal that really has none."], "caution": "The crystal's structure or ground state is in some doubt; see the notes after the results.", "values": {"gap_slope_with_pressure_meV_per_GPa": 20.0, "gap_slope_with_log_volume_eV": -2.41, "least_direct_gap_slope_with_log_volume_eV": -2.41, "log_moment_slope_with_log_volume": 0.13, "hydrostatic_bulk_modulus_GPa": 120}, "structure": {"cell": {"a": 5.776, "b": 10.133, "c": 14.414}, "sites": [["Ba", "4a", 0, 0.0069, 0], ["Ba", "4a", 0, 0.321, 0.332], ["Ba", "4a", 0, 0.3397, 0.6371], ["Cu", "4a", 0, 0.3271, 0.0968], ["Sb", "4a", 0, 0.014, 0.7443], ["Sb", "4a", 0, 0.3494, 0.9078], ["O", "4a", 0, 0.1379, 0.1638], ["O", "4a", 0, 0.1698, 0.8365], ["O", "4a", 0, 0.4858, 0.4768], ["O", "8b", 0.2276, 0.2743, 0.9953], ["O", "8b", 0.2464, 0.0803, 0.3248], ["O", "8b", 0.2467, 0.0996, 0.6737]], "relaxed_in": "r²SCAN", "starting_structure": "a calculated one from the Materials Project"}, "ground_state": {"method": "r²SCAN", "program": "dft", "energy_above_hull_meV_per_atom": 0, "band_gap_eV": 0.77, "band_gap_with_spin_orbit_eV": 0.77, "magnetic_order": "antiferromagnetic"}, "notes_on_the_results": {"notes": ["With 2% less and more volume (steps of 0.02 in ln V), and the shape and atoms relaxed, in the same magnetic order, the pressure changes by +2.54 and −2.27 GPa, which is a bulk modulus of 120 GPa. Each 1% of volume changes a by 0.32%, b by 0.36% and c by 0.32%.", "The r²SCAN gap changes by +53 meV when squeezed and by −44 meV when stretched, so dE/d ln V is −2.41 eV and dE/dP is 20.0 meV per GPa.", "The gap stays direct, so the least direct gap has nearly the same slope.", "The integral of the spin density's size, which is 0.07 μB per atom, changes by −0.26% when squeezed and by +0.27% when stretched, so d ln m/d ln V is 0.13.", "The remaining notes are on the crystal's structure and ground state.", "The crystal's relaxation began in space group P6_3mc with 30 atoms in the primitive cell, and didn't keep that symmetry.", "Without a U, the gap in r²SCAN of a compound with moments on an open d shell can be several times too narrow."]}, "run_times": {"this_property": ["r²SCAN relaxation in a fixed cell, 7 runs (60 atoms, 48 k-points, spin-polarised): from 2.8 min (4 steps) to 9.6 min (6 steps) on 16 vCPUs, summing to 42 min.", "r²SCAN single point with band energies, 3 runs (60 atoms, 48 k-points, bands at 28 k-points, spin-polarised): 94 s to 2.2 min each on 16 vCPUs (AMD EPYC), summing to 6.0 min.", "Together these used 13 vCPU-hours."]}}